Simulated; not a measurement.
{"formula": "Mn2Si2O7", "space_group": "Cmcm", "property": "altermagnetism and spin splitting", "method": {"name": "r²SCAN+U (U = 1.7 eV on Mn)", "program": "dft", "known_error": "Its classing of a given order agreed with a second analysis for all 137 antiferromagnets in our tests, so it is as sure as the calculated order and structure."}, "notes": ["These values belong to the calculated collinear order, which may well not be the real one, and another order would have others.", "The remaining notes are on the crystal's structure and ground state.", "In our tests on oxides, the gap in r²SCAN with a U missed measured ones by 0.5 eV on average, and was about as often too wide as too narrow.", "r²SCAN+U can choose the wrong magnetic order, or give one to a crystal that really has none."], "structure": {"cell": {"a": 5.272, "b": 8.201, "c": 12.307}, "sites": [["Mn", "4a", 0, 0, 0], ["Mn", "4c", 0, 0.0312, 0.25], ["Si", "8f", 0, 0.3393, 0.6321], ["O", "4c", 0, 0.7619, 0.25], ["O", "8f", 0, 0.2177, 0.5332], ["O", "16h", 0.245, 0.0462, 0.1356]], "relaxed_in": "r²SCAN+U (U = 1.7 eV on Mn)", "starting_structure": "a calculated one from the Alexandria database"}, "values": {"is_altermagnet": false, "largest_spin_moment_within_a_sphere_μB": 3.34, "best_other_order_less_best_altermagnet_meV_per_magnetic_atom": -11}, "ground_state": {"method": "r²SCAN+U", "program": "dft", "energy_above_hull_meV_per_atom": 92, "magnetic_order": "antiferromagnetic"}, "notes_on_the_results": {"notes": ["In the calculated order, spins are parallel out to 3.09 Å, and opposed in half of the Mn1–Mn1 pairs at 4.87 Å and in half of the Mn2–Mn2 pairs at 4.87 Å. An element's sites are numbered as they come in the structure. The real crystal's pattern can be another.", "It isn't an altermagnet, since a translation takes one spin's atoms to the other's, which makes the two spins' bands the same at every k-point. Of the orders that were searched, the best altermagnet lies 11 meV per Mn higher. That compares the best order of each sort on the structure and k-points of the search's rougher runs, and so leaves out what each gains by relaxing."]}}